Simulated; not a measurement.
{"formula": "Y2Si2O7", "space_group": "P2_1/c", "property": "point defect", "of": {"defect": "N on O's site", "site": ["O", "2a", 0, 0, 0]}, "method": {"name": "HSE06 supercell at one k-point, with the atoms held where r²SCAN left them after a search in PBEsol, and corrected for its size", "program": "VASP 6.6.1, with our DFT code for the band gap and the permittivities, and pydefect 0.10.1 for the correction", "known_error": "Only two deep acceptors' levels were checked, which were 0.06 and 0.13 eV deeper than measured."}, "notes": ["Each charge's spin was chosen in PBEsol, at a k-point that splits degenerate levels, so a higher one may be the true one. Only the nearest neighbours are listed, so longer bonds may be left out.", "The remaining notes are on the crystal's structure and ground state.", "The gap in r²SCAN is typically 20 to 30% too narrow, by our tests."], "caution": "Some of these results are doubtful; see the notes after them.", "values": {"host_band_gap_eV": 6.73, "stable_charges": [1, 0, -1], "transition_levels": [{"charges": "+1/0", "above_valence_band_eV": 1.26, "below_conduction_band_eV": 5.47}, {"charges": "0/-1", "above_valence_band_eV": 2.78, "below_conduction_band_eV": 3.95}]}, "structure": {"cell": {"a": 4.701, "b": 10.852, "c": 5.595, "beta": 96.09}, "sites": [["Y", "4e", 0.388, 0.1507, 0.5927], ["Si", "4e", 0.1405, 0.6118, 0.3566], ["O", "2a", 0, 0, 0], ["O", "4e", 0.1178, 0.2019, 0.2512], ["O", "4e", 0.2946, 0.5513, 0.135], ["O", "4e", 0.3771, 0.6823, 0.5399]], "relaxed_in": "r²SCAN", "starting_structure": "a calculated one from the Materials Project"}, "ground_state": {"method": "r²SCAN", "program": "our DFT code", "energy_above_hull_meV_per_atom": 0, "magnetic_order": "none"}, "notes_on_the_results": {"notes": ["Charges from +1 to −1 were calculated, in a supercell of 88 atoms whose images lie 10.4 Å apart. There, at one mean-value k-point, away from Γ, VASP relaxed nine defect structures with PBEsol, and then, with r²SCAN, the best at each charge that the defect held. A relaxation stops, often at its first step in the second functional, once it is predicted to gain under 4 meV more in the first or 8 meV in the second, and that gain is counted. One that runs out of steps may have up to 50 meV left. The size correction (after Kumagai and Oba) uses a static permittivity of 8.5 to 10.3 by axis. Of three sites it is on the one that is lowest at a charge of −1, by 0.25 and 0.44 eV in PBEsol. Its other charges were started only there, and on another site its levels may differ. Of the four sites that O has, only three were calculated.", "VASP then ran HSE06 on three of the defect's structures and on the perfect cell, with the atoms held. Those are the states that were stable in r²SCAN or might become so, and the hybrid hasn't tested any other charge. The valence-band top is the perfect cell's highest level, moved by r²SCAN's step from its k-point to the true top, and the gap of 6.7 eV is HSE06's by our DFT code.", "As the Fermi level rises through the gap, the defect's charge goes from +1 to 0, then −1. (+1/0) lies 1.26 eV above the valence-band top and 5.47 eV below the conduction-band bottom. (0/−1) lies 2.78 eV above the valence-band top and 3.95 eV below the conduction-band bottom.", "Counting from the valence-band top, the study from r²SCAN's energies, in the same gap, has (+1/0) at 1.35 eV; (0/−1) at 2.78 eV.", "At a charge of −1, it has 2 Si at 1.63 Å, where O had 2 Si at 1.63 Å. At a charge of 0, with one unpaired electron and 77% of the atoms' spin on one N, it has 2 Si at 1.70 Å, where O had 2 Si at 1.63 Å. At a charge of +1, with two unpaired electrons and 73% of the atoms' spin on one N, it has 2 Si at 1.78 Å, where O had 2 Si at 1.63 Å.", "At a charge of +1, HSE06 leaves a force of 0.8 eV/Å, net of any in the perfect cell, on an atom, so that state might gain up to some tenths of an eV by relaxing.", "HSE06 often makes so wide a gap too narrow, by a few tenths of an eV or, in the widest, by over 2 eV, so levels may lie further from one edge or both than is given, and one just inside the true gap may be missed.", "Another form of this crystal is 1 meV per atom lower, so this one may be unstable to a distortion that this supercell can't hold."]}, "run_times": {"this_property": ["Our DFT code, r²SCAN single point (22 atoms, 40 k-points): 12 s on 4 vCPUs (Intel Xeon 6975P-C).", "Our DFT code, HSE06 single point with band energies (22 atoms, 20 k-points, bands at 3 k-points): 71 s on 16 vCPUs (AMD EPYC).", "Our DFT code, r²SCAN single point with band energies (22 atoms, 72 k-points, bands at 4 k-points): 15 s on 4 vCPUs (AMD EPYC).", "Our DFT code, r²SCAN DFPT Γ-point phonons, permittivity and Born charges with their ground state (22 atoms, 40 k-points, further k-points of its own for the field's response): 2.4 min on 4 vCPUs (Intel Xeon 6975P-C).", "pydefect, finite-size charge corrections, 11 runs: 2 to 4 s each on 4 vCPUs (AMD EPYC), summing to 30 s.", "Its runs, timed or not, include those on the perfect crystal, and the semilocal search for the defect's structures."]}}